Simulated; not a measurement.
{"formula": "Rb2LiAlBi2", "space_group": "Ibam", "property": "effective masses", "method": {"name": "r²SCAN+rVV10 without spin–orbit coupling or phonons, as the bare bands' conductivity masses, averaged over each edge's carriers at 300 K", "program": "The DFT code and BoltzTraP2 26.3.1", "known_error": "In our tests on two lead chalcogenides, of whose gaps spin–orbit coupling takes much, masses without it were about four times the measured ones or more."}, "notes": ["A carrier's mass is the harmonic mean over directions.", "The distance to the next band is the least at one k-point, among the states within 0.1 eV of the edge.", "Coordinates of k are in the reciprocal axes of the conventional cell.", "The remaining notes are on the crystal's structure and ground state.", "The ground state's two gaps alone don't show whether spin–orbit coupling has inverted the bands.", "Without spin–orbit coupling, the gap in r²SCAN+rVV10 of a compound of Pb, Bi or Po can be far wider than the real one, as it is in PbTe and Bi₂Te₃.", "With spin–orbit coupling a gap in r²SCAN+rVV10 is usually too narrow, unless the bands are inverted, so it needn't be nearer the real one than the gap without."], "caution": "Some of these results are doubtful; see the notes after them.", "structure": {"cell": {"a": 6.965, "b": 16.6, "c": 6.958}, "sites": [["Rb", "8j", 0.2332, 0.17, 0], ["Li", "4a", 0, 0, 0.25], ["Al", "4b", 0.5, 0, 0.25], ["Bi", "8j", 0.2282, 0.4065, 0]], "relaxed_in": "r²SCAN+rVV10", "starting_structure": "a calculated one, made by putting other elements into a structure from the Materials Project or the Crystallography Open Database and relaxing it with the learned potential PET-OMat"}, "values": {"electron_mass_mₑ": 0.12, "electron_masses_by_direction_mₑ": {"along c": 0.11, "along a": 0.12, "along b": 0.14}, "electron_density_of_states_mass_mₑ": 0.11, "effective_density_of_conduction_states_at_300_K_per_cm3": 9.8e+17, "conduction_bottom_at": "Γ", "distance_to_the_next_conduction_band_eV": 0.23, "hole_mass_mₑ": 0.78, "hole_masses_by_direction_mₑ": {"along a": 0.46, "along c": 0.63, "along b": 11}, "hole_density_of_states_mass_mₑ": 1.7, "effective_density_of_valence_states_at_300_K_per_cm3": 5.3e+19, "valence_top_at": "zone-boundary point k = (0, 1, 0)", "distance_to_the_next_valence_band_eV": 0.01}, "ground_state": {"method": "r²SCAN+rVV10", "program": "dft", "energy_above_hull_meV_per_atom": 0, "magnetic_order": "none"}, "notes_on_the_results": {"notes": ["Spin–orbit coupling, which is left out, takes much of HSE06's gap, so the real masses may be far from these, and even several times lighter.", "Spin–orbit coupling may invert these bands, which would make these masses false."]}, "run_times": {"this_property": ["r²SCAN+rVV10 single point with band energies, 6 runs (12 atoms, 32 k-points): from 11 s (bands at 32 k-points) to 49 s (bands at 320 k-points) on 16 vCPUs, summing to 2.8 min.", "BoltzTraP2, band interpolation and Boltzmann transport (12 atoms, 5 bands, 708 irreducible k-points): 15 s on 4 vCPUs (AMD EPYC).", "Together these used 46 vCPU-minutes."]}}